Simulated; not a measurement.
{"series": "A free film of wurtzite (P6₃mc) GaN with (0001) faces, 4 layers of cations thick, in a 2×2 cell, at its crystal's own lattice", "what_changes": "what cancels the polarisation's bound charge", "about": "These values are gathered from the members' own records, and the series may have further members that aren't given here. A pair of members is compared in the methods that have both. The methods disagree on it if two put it in opposite orders, each by more than any stated margin, and it's otherwise too close to tell if one is within that margin. Signs are counted likewise. A percentage is null where the mean size is within the margin. Agreement between methods doesn't show that they're right.", "quantities": [{"quantity": "the film's gap, in eV", "methods_and_checks": [{"for": ["1 × (N³⁻ added on the polarisation's positive face and N³⁻ taken off on its negative one)"], "about": "Single points, in VASP unless another code is named, on r²SCAN+rVV10 structures that the learned potential PET-MAD searched, at 0 K with static nuclei. One-shot HSE06 is HSE06's energy and levels on r²SCAN+rVV10's orbitals, without self-consistency. The crystals' ionisation energies in HSE06, one-shot or self-consistent, against 9 from photoemission on oxides and GaN: 7% off on average (our mark is 10%), and 3 are too large in size; the changes between them are 71% off (mark 50%), and 24 of 27 go the right way. This missed our marks. A search with twice the effort, from another seed, found a lower form, by over 0.02 J/m², in 3 of 34 films with an ending or moved ions that keep their phase. The largest gain was 0.09 J/m², or 8% of their mean surface energy. The records give the forms so found, but a film with no such start may have missed as much. One-shot gaps are wider than self-consistent ones by 10% in TiO2, 32% in CeO2, and within 5% of them in our other compounds that had both."}, {"for": ["3 × (F⁻ added on the polarisation's positive face and H⁺ added on its negative one)", "3 × (OH⁻ added on the polarisation's positive face and H⁺ added on its negative one)"], "about": "Single points, in VASP unless another code is named, on r²SCAN+rVV10 structures that the learned potential PET-MAD searched, at 0 K with static nuclei. One-shot HSE06 is HSE06's energy and levels on r²SCAN+rVV10's orbitals, without self-consistency. The crystals' ionisation energies in HSE06, one-shot or self-consistent, against 9 from photoemission on oxides and GaN: 7% off on average (our mark is 10%), and 3 are too large in size; the changes between them are 71% off (mark 50%), and 24 of 27 go the right way. This missed our marks. A search with twice the effort, from another seed, found a lower form, by over 0.02 J/m², in 3 of 34 films with an ending or moved ions that keep their phase. The largest gain was 0.09 J/m², or 8% of their mean surface energy. The records give the forms so found, but a film with no such start may have missed as much. With hydrogen on the faces, the levels depend on which of several nearly tied arrangements is lowest. In 33 of our first 94 watered films with several forms, those within 0.1 eV of each other differed by over 0.5 eV in the vacuum's step, and by up to 1.9 eV, or 30% of an ionisation energy. One-shot gaps are wider than self-consistent ones by 10% in TiO2, 32% in CeO2, and within 5% of them in our other compounds that had both."}], "members": [{"member": "1 × (N³⁻ added on the polarisation's positive face and N³⁻ taken off on its negative one)", "note": "The gap of the film is closed in r²SCAN+rVV10, so electrons may have moved between its faces or into empty states. Its k-mesh is then too coarse, so its energies and the vacuum's step are unsure, and no band edge is given. Its polar shift is only rough, and can be off by up to 40% of the crystal's. It's taken from its middle cations' bonded anions alone, as the film is too thin or too rearranged for their whole cages."}, {"member": "3 × (F⁻ added on the polarisation's positive face and H⁺ added on its negative one)", "r²SCAN+rVV10": 2.44, "one-shot HSE06": 3.29}, {"member": "3 × (OH⁻ added on the polarisation's positive face and H⁺ added on its negative one)", "r²SCAN+rVV10": 2.3, "one-shot HSE06": 3.15}], "agreement": {"margin": 0.05, "one-shot HSE06 against r²SCAN+rVV10": {"on_each_member's_sign": {"agree": 2, "disagree": 0}, "on_each_pair's_order": {"agree": 1, "disagree": 0}, "mean_difference": 0.85, "mean_absolute_difference_as_percent_of_the_mean_size": 35.9, "mean_absolute_difference_in_changes_between_members_as_percent_of_their_mean_size": 0.0}}}, {"quantity": "the crystal's ionisation energy through the film's faces, as their mean, in eV", "methods_and_checks": [{"for": ["1 × (N³⁻ added on the polarisation's positive face and N³⁻ taken off on its negative one)"], "about": "Single points, in VASP unless another code is named, on r²SCAN+rVV10 structures that the learned potential PET-MAD searched, at 0 K with static nuclei. One-shot HSE06 is HSE06's energy and levels on r²SCAN+rVV10's orbitals, without self-consistency. The crystals' ionisation energies in HSE06, one-shot or self-consistent, against 9 from photoemission on oxides and GaN: 7% off on average (our mark is 10%), and 3 are too large in size; the changes between them are 71% off (mark 50%), and 24 of 27 go the right way. This missed our marks. A search with twice the effort, from another seed, found a lower form, by over 0.02 J/m², in 3 of 34 films with an ending or moved ions that keep their phase. The largest gain was 0.09 J/m², or 8% of their mean surface energy. The records give the forms so found, but a film with no such start may have missed as much. One-shot gaps are wider than self-consistent ones by 10% in TiO2, 32% in CeO2, and within 5% of them in our other compounds that had both."}, {"for": ["3 × (F⁻ added on the polarisation's positive face and H⁺ added on its negative one)", "3 × (OH⁻ added on the polarisation's positive face and H⁺ added on its negative one)"], "about": "Single points, in VASP unless another code is named, on r²SCAN+rVV10 structures that the learned potential PET-MAD searched, at 0 K with static nuclei. One-shot HSE06 is HSE06's energy and levels on r²SCAN+rVV10's orbitals, without self-consistency. The crystals' ionisation energies in HSE06, one-shot or self-consistent, against 9 from photoemission on oxides and GaN: 7% off on average (our mark is 10%), and 3 are too large in size; the changes between them are 71% off (mark 50%), and 24 of 27 go the right way. This missed our marks. A search with twice the effort, from another seed, found a lower form, by over 0.02 J/m², in 3 of 34 films with an ending or moved ions that keep their phase. The largest gain was 0.09 J/m², or 8% of their mean surface energy. The records give the forms so found, but a film with no such start may have missed as much. With hydrogen on the faces, the levels depend on which of several nearly tied arrangements is lowest. In 33 of our first 94 watered films with several forms, those within 0.1 eV of each other differed by over 0.5 eV in the vacuum's step, and by up to 1.9 eV, or 30% of an ionisation energy. One-shot gaps are wider than self-consistent ones by 10% in TiO2, 32% in CeO2, and within 5% of them in our other compounds that had both."}], "members": [{"member": "1 × (N³⁻ added on the polarisation's positive face and N³⁻ taken off on its negative one)", "note": "The gap of the film is closed in r²SCAN+rVV10, so electrons may have moved between its faces or into empty states. Its k-mesh is then too coarse, so its energies and the vacuum's step are unsure, and no band edge is given. Its polar shift is only rough, and can be off by up to 40% of the crystal's. It's taken from its middle cations' bonded anions alone, as the film is too thin or too rearranged for their whole cages."}, {"member": "3 × (F⁻ added on the polarisation's positive face and H⁺ added on its negative one)", "r²SCAN+rVV10": 5.96, "one-shot HSE06": 6.51}, {"member": "3 × (OH⁻ added on the polarisation's positive face and H⁺ added on its negative one)", "r²SCAN+rVV10": 4.68, "one-shot HSE06": 5.22}], "agreement": {"margin": 0.05, "one-shot HSE06 against r²SCAN+rVV10": {"on_each_member's_sign": {"agree": 2, "disagree": 0}, "on_each_pair's_order": {"agree": 1, "disagree": 0}, "mean_difference": 0.545, "mean_absolute_difference_as_percent_of_the_mean_size": 10.2, "mean_absolute_difference_in_changes_between_members_as_percent_of_their_mean_size": 0.8}}}, {"quantity": "the mean surface stress, in N/m", "methods_and_checks": ["Single points, in VASP unless another code is named, on r²SCAN+rVV10 structures that the learned potential PET-MAD searched, at 0 K with static nuclei. One-shot HSE06 is HSE06's energy and levels on r²SCAN+rVV10's orbitals, without self-consistency. It hasn't been checked against measurements. A search with twice the effort, from another seed, found a lower form, by over 0.02 J/m², in 3 of 34 films with an ending or moved ions that keep their phase. The largest gain was 0.09 J/m², or 8% of their mean surface energy. The records give the forms so found, but a film with no such start may have missed as much."], "members": [{"member": "1 × (N³⁻ added on the polarisation's positive face and N³⁻ taken off on its negative one)", "note": "The gap of the film is closed in r²SCAN+rVV10, so electrons may have moved between its faces or into empty states. Its k-mesh is then too coarse, so its energies and the vacuum's step are unsure, and no band edge is given. Its polar shift is only rough, and can be off by up to 40% of the crystal's. It's taken from its middle cations' bonded anions alone, as the film is too thin or too rearranged for their whole cages.", "r²SCAN+rVV10": -0.4}, {"member": "3 × (F⁻ added on the polarisation's positive face and H⁺ added on its negative one)", "r²SCAN+rVV10": 1.14}, {"member": "3 × (OH⁻ added on the polarisation's positive face and H⁺ added on its negative one)", "r²SCAN+rVV10": 1.6}]}, {"quantity": "the vacuum's level beside the polarisation's negative face, over that beside its positive one, in eV", "methods_and_checks": [{"for": ["1 × (N³⁻ added on the polarisation's positive face and N³⁻ taken off on its negative one)"], "about": "Single points, in VASP unless another code is named, on r²SCAN+rVV10 structures that the learned potential PET-MAD searched, at 0 K with static nuclei. One-shot HSE06 is HSE06's energy and levels on r²SCAN+rVV10's orbitals, without self-consistency. It hasn't been checked against measurements. A search with twice the effort, from another seed, found a lower form, by over 0.02 J/m², in 3 of 34 films with an ending or moved ions that keep their phase. The largest gain was 0.09 J/m², or 8% of their mean surface energy. The records give the forms so found, but a film with no such start may have missed as much."}, {"for": ["3 × (F⁻ added on the polarisation's positive face and H⁺ added on its negative one)", "3 × (OH⁻ added on the polarisation's positive face and H⁺ added on its negative one)"], "about": "Single points, in VASP unless another code is named, on r²SCAN+rVV10 structures that the learned potential PET-MAD searched, at 0 K with static nuclei. One-shot HSE06 is HSE06's energy and levels on r²SCAN+rVV10's orbitals, without self-consistency. It hasn't been checked against measurements. A search with twice the effort, from another seed, found a lower form, by over 0.02 J/m², in 3 of 34 films with an ending or moved ions that keep their phase. The largest gain was 0.09 J/m², or 8% of their mean surface energy. The records give the forms so found, but a film with no such start may have missed as much. With hydrogen on the faces, the levels depend on which of several nearly tied arrangements is lowest. In 33 of our first 94 watered films with several forms, those within 0.1 eV of each other differed by over 0.5 eV in the vacuum's step, and by up to 1.9 eV, or 30% of an ionisation energy."}], "members": [{"member": "1 × (N³⁻ added on the polarisation's positive face and N³⁻ taken off on its negative one)", "note": "The gap of the film is closed in r²SCAN+rVV10, so electrons may have moved between its faces or into empty states. Its k-mesh is then too coarse, so its energies and the vacuum's step are unsure, and no band edge is given. Its polar shift is only rough, and can be off by up to 40% of the crystal's. It's taken from its middle cations' bonded anions alone, as the film is too thin or too rearranged for their whole cages.", "r²SCAN+rVV10": 0.74, "r²SCAN": 0.76, "PBEsol": 0.73, "LDA": 0.76}, {"member": "3 × (F⁻ added on the polarisation's positive face and H⁺ added on its negative one)", "r²SCAN+rVV10": -3.2, "r²SCAN": -3.22, "PBEsol": -3.23, "LDA": -3.31}, {"member": "3 × (OH⁻ added on the polarisation's positive face and H⁺ added on its negative one)", "r²SCAN+rVV10": -0.69, "r²SCAN": -0.7, "PBEsol": -0.69, "LDA": -0.69}], "agreement": {"margin": 0.05, "all methods": {"on_each_member's_sign": {"agree": 3, "disagree": 0}, "on_each_pair's_order": {"agree": 3, "disagree": 0}}, "r²SCAN against r²SCAN+rVV10": {"on_each_member's_sign": {"agree": 3, "disagree": 0}, "on_each_pair's_order": {"agree": 3, "disagree": 0}, "mean_difference": -0.00333, "mean_absolute_difference_as_percent_of_the_mean_size": 1.1, "mean_absolute_difference_in_changes_between_members_as_percent_of_their_mean_size": 1.0}, "PBEsol against r²SCAN+rVV10": {"on_each_member's_sign": {"agree": 3, "disagree": 0}, "on_each_pair's_order": {"agree": 3, "disagree": 0}, "mean_difference": -0.0133, "mean_absolute_difference_as_percent_of_the_mean_size": 0.9, "mean_absolute_difference_in_changes_between_members_as_percent_of_their_mean_size": 0.8}, "LDA against r²SCAN+rVV10": {"on_each_member's_sign": {"agree": 3, "disagree": 0}, "on_each_pair's_order": {"agree": 3, "disagree": 0}, "mean_difference": -0.03, "mean_absolute_difference_as_percent_of_the_mean_size": 2.8, "mean_absolute_difference_in_changes_between_members_as_percent_of_their_mean_size": 3.3}}}, {"quantity": "the polar shift in the film's middle, as a percentage of the crystal's", "methods_and_checks": [{"for": ["1 × (N³⁻ added on the polarisation's positive face and N³⁻ taken off on its negative one)"], "about": "Single points, in VASP unless another code is named, on r²SCAN+rVV10 structures that the learned potential PET-MAD searched, at 0 K with static nuclei. One-shot HSE06 is HSE06's energy and levels on r²SCAN+rVV10's orbitals, without self-consistency. It hasn't been checked against measurements. A search with twice the effort, from another seed, found a lower form, by over 0.02 J/m², in 3 of 34 films with an ending or moved ions that keep their phase. The largest gain was 0.09 J/m², or 8% of their mean surface energy. The records give the forms so found, but a film with no such start may have missed as much."}, {"for": ["3 × (F⁻ added on the polarisation's positive face and H⁺ added on its negative one)", "3 × (OH⁻ added on the polarisation's positive face and H⁺ added on its negative one)"], "about": "Single points, in VASP unless another code is named, on r²SCAN+rVV10 structures that the learned potential PET-MAD searched, at 0 K with static nuclei. One-shot HSE06 is HSE06's energy and levels on r²SCAN+rVV10's orbitals, without self-consistency. It hasn't been checked against measurements. A search with twice the effort, from another seed, found a lower form, by over 0.02 J/m², in 3 of 34 films with an ending or moved ions that keep their phase. The largest gain was 0.09 J/m², or 8% of their mean surface energy. The records give the forms so found, but a film with no such start may have missed as much. With hydrogen on the faces, the levels depend on which of several nearly tied arrangements is lowest. In 33 of our first 94 watered films with several forms, those within 0.1 eV of each other differed by over 0.5 eV in the vacuum's step, and by up to 1.9 eV, or 30% of an ionisation energy."}], "members": [{"member": "1 × (N³⁻ added on the polarisation's positive face and N³⁻ taken off on its negative one)", "note": "The gap of the film is closed in r²SCAN+rVV10, so electrons may have moved between its faces or into empty states. Its k-mesh is then too coarse, so its energies and the vacuum's step are unsure, and no band edge is given. Its polar shift is only rough, and can be off by up to 40% of the crystal's. It's taken from its middle cations' bonded anions alone, as the film is too thin or too rearranged for their whole cages."}, {"member": "3 × (F⁻ added on the polarisation's positive face and H⁺ added on its negative one)", "r²SCAN+rVV10": 101.0}, {"member": "3 × (OH⁻ added on the polarisation's positive face and H⁺ added on its negative one)", "r²SCAN+rVV10": 101.0}]}]}